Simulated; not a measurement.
{"formula": "Na2NiO2", "space_group": "Cmc2_1", "property": "relaxed structure and formation energy", "method": {"name": "r²SCAN+U (U = 2.4 eV on Ni)", "program": "dft", "known_error": "On oxides and halides with a U in our tests, it missed measured formation enthalpies by 0.03 eV per atom and volumes by 1% on average. Its competing phases and elements may have used any of our builds. Put on one zero, their energies agreed within 0.13 meV per atom in nine of ten, but about one magnetic run in fifty ended in another state."}, "notes": ["A learned potential took the relaxation's first steps, and DFT finished it. No distortion of lower symmetry was looked for, except any that an order of spins or orbitals brings, so the crystal may be unstable against one.", "The hull is built from a list of measured and predicted phases of these elements, in the same method. Most of those were relaxed by a learned potential and then loosely by DFT, which in a few left the potential's cell as it was.", "The energies of the metals with a U, and of O₂, F₂ and Cl₂, each have a shift that is fitted to measured formation enthalpies.", "A label such as Na1 counts that element's sites, in the structure's order.", "The formation energy is relative to bcc Na, Ni's fitted energy and O₂'s fitted energy.", "In a compound of low-spin Fe, Co or Ni without moments, the gap in r²SCAN+U can be too wide as well as too narrow."], "structure": {"cell": {"a": 2.811, "b": 10.034, "c": 8.233}, "sites": [["Na", "4a", 0, 0.1041, 0], ["Na", "4a", 0, 0.3501, 0.1781], ["Ni", "4a", 0, 0.3785, 0.8459], ["O", "4a", 0, 0.0199, 0.2578], ["O", "4a", 0, 0.2212, 0.4406]], "relaxed_in": "r²SCAN+U (U = 2.4 eV on Ni)", "before_relaxation": {"source": "a measured one from the Crystallography Open Database", "space_group": "Cmc2_1", "cell": {"a": 2.82, "b": 10.14, "c": 8.28}, "sites": [["Na", "4a", 0, 0.1056, 0], ["Na", "4a", 0, 0.3521, 0.178], ["Ni", "4a", 0, 0.3781, 0.8474], ["O", "4a", 0, 0.0201, 0.2573], ["O", "4a", 0, 0.2205, 0.4396]]}}, "values": {"formation_energy_eV_per_atom": -1.354, "energy_above_hull_meV_per_atom": 0, "band_gap_eV": 2.32, "gap_is_direct": false, "least_direct_gap_eV": 2.67, "density_g_per_cm3": 3.91, "volume_Å3_per_atom": 11.61, "magnetic_order": "none", "dimensions_of_bonding": 3, "is_polar": true, "nearest_neighbours_Å": {"Ni–O": 1.88, "Na–O": 2.28}, "neighbours": {"Na1": "4 O (1 at 2.28, 2 at 2.30 and 1 at 2.35 Å) [NaO₄, with angles of 75, 103, 119 and 126°]", "Na2": "5 O (2 at 2.30, 2 at 2.51 and 1 at 2.52 Å) [distorted NaO₅ square pyramid]", "Ni": "4 O (2 at 1.88 and 2 at 1.89 Å) [NiO₄ square, angles 84 to 97°]", "O1": "2 Ni at 1.88 Å (97° apart) and 4 Na (1 at 2.28, 2 at 2.30 and 1 at 2.35 Å)", "O2": "2 Ni at 1.89 Å (96° apart) and 5 Na (2 at 2.30, 2 at 2.51 and 1 at 2.52 Å)"}, "shortest_distances_of_other_pairs_Å": {"Na–Ni": 2.75, "Na–Na": 2.81, "Ni–Ni": 2.81}, "lowest_mixture_of_other_formulas": [{"formula": "Na2O", "space_group": "Fm-3m", "share_of_atoms": 0.6, "formation_energy_eV_per_atom": -1.406, "structure_is_from": "the Materials Project"}, {"formula": "NiO", "space_group": "Fm-3m", "share_of_atoms": 0.4, "formation_energy_eV_per_atom": -1.234, "structure_is_from": "the Materials Project"}], "energy_above_that_mixture_meV_per_atom": -17}, "measured": ["Measured at an unlisted temperature: a = 2.820 Å, b = 10.140 Å and c = 8.280 Å (Zentgraf and Hoppe, Zeitschrift für anorganische und allgemeine Chemie 462, 71, 1980; COD 1528248). The relaxed volume is 1.9% smaller. In the measured cell, the relaxed fractional coordinates put every atom within 0.02 Å of its measured place.", "Measured: volume 11.84 Å³/atom (diffraction)."], "notes_on_the_results": {"notes": ["Through its 4 O, Na1 shares edges with 3 Na and 1 Ni, and corners with 8 Na (Na–O–Na 75 to 170°) and 6 Ni. Through its 5 O, Na2 shares edges with 5 Na and 2 Ni, and corners with 8 Na (Na–O–Na 90 to 145°) and 6 Ni. Through its 4 O, Ni shares edges with 3 Na and 2 Ni, and corners with 12 Na.", "Another structure of this formula, one from the Materials Project in space group Immm, lies 11 meV per atom above the crystal.", "The relaxed crystal is itself among the listed phases, one from the Materials Project, and the Materials Project or the COD lists a sample in its space group.", "No lower state came from starting with parallel or opposed spins.", "Occupations of the d shells' natural orbitals, out of 1 for each spin, with U = 2.4 eV on Ni: Ni, 1.00 × 3, 0.90, 0.37 in both spins.", "The band gap is indirect, from the zone-boundary point k = (0.5, 0.5, 0) to a point near k = (0.26, 0.64, 0.07). The least direct gap lies at a point near k = (0.4, 0, 0). Here k is in the reciprocal axes of the conventional cell."]}, "run_times": {"relaxation_and_ground_state": ["r²SCAN+U single point, 2 runs (10 atoms): 18 s (432 k-points) and 52 s (96 k-points, spin-polarised) on 4 vCPUs (AMD EPYC).", "r²SCAN+U relaxation (10 atoms, 96 k-points, 6 steps): 42 s on 4 vCPUs (AMD EPYC).", "r²SCAN+U single point, 4 runs (10 atoms): from 6 s (81 k-points, light settings) to 38 s (288 k-points, spin-polarised, light settings) on 4 vCPUs (AMD EPYC), summing to 87 s.", "r²SCAN+U single point, 4 runs (spin-polarised, light settings): from 15 s to 26 s (both of those: 20 atoms, 144 k-points) on 16 vCPUs (AMD EPYC), summing to 80 s.", "r²SCAN+U single point with band energies (10 atoms, 432 k-points, bands at 120 k-points): 14 s on 16 vCPUs (AMD EPYC).", "r²SCAN+U single point with band energies, 2 runs (10 atoms, 432 k-points): 24 s (bands at 15 k-points) and 34 s (bands at 43 k-points) on 4 vCPUs (AMD EPYC).", "Together these used 42 vCPU-minutes."]}}